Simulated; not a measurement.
{"formula": "Sr2NI", "space_group": "R-3m", "property": "lattice thermal conductivity", "of": {"temperature_K": 600}, "method": {"name": "the phonons' Boltzmann equation with three-phonon, four-phonon and isotope scattering, and wave-like tunnelling between branches, on forces from r²SCAN+rVV10", "program": "The DFT code, phono3py 4.13 and FourPhonon 1.3, with our own scripts for the force constants", "known_error": "In our tests near 300 K, some in PBEsol, crystals that were too anharmonic for this method or had imaginary modes came out at 0.3 to 4 times the measured value."}, "notes": ["Wavevectors q are in the reciprocal axes of the conventional cell.", "The values leave out spin–orbit coupling.", "The remaining notes are on the crystal's structure and ground state.", "The gap in r²SCAN+rVV10 is typically 20 to 30% too narrow, by our tests."], "caution": "Some of these results are doubtful; see the notes after them.", "structure": {"cell": {"a": 3.994, "c": 23.087}, "sites": [["Sr", "6c", 0, 0, 0.2765], ["N", "3a", 0, 0, 0], ["I", "3b", 0, 0, 0.5]], "relaxed_in": "r²SCAN+rVV10", "starting_structure": "a measured one from the Crystallography Open Database"}, "values": {"conductivity_W_per_m_K": null}, "ground_state": {"method": "r²SCAN+rVV10", "program": "dft", "energy_above_hull_meV_per_atom": 0, "magnetic_order": "none"}, "notes_on_the_results": {"notes": ["The conductivity isn't settled, since at 600 K the calculated widths of its phonons are on average 8.2% of their frequencies, and we trust this perturbation theory only up to 8%. The fitted force constants give no imaginary phonon.", "The solution itself came to 1.67 W/(m K), as a mean over directions. That and the figures below may be far off, and count as no values. In our tests, crystals that were too anharmonic mostly came out at 0.4 to 0.9 times their measured conductivities, but CuI at 4 times. The force constants were fitted to the forces in 108 randomly displaced supercells, with Born charges found by perturbation theory with r²SCAN.", "By direction, the solution came to 1.87 W/(m K) in the plane of a and b, and 1.28 along c.", "The heat capacity is 1.53 MJ/(m³ K). In displacements as large as classical thermal motion's, the cubic forces are 24% of the harmonic ones. The strongest bonds set that figure, which says little of a loosely held atom. Over all the modes, most of which carry little heat, the phonons' widths are on average 8.2% of their frequencies. Four-phonon collisions make 14% of the scattering of those that carry the heat.", "Half of the heat is carried by phonons below 59 cm⁻¹, and nine tenths below 127, in a spectrum that reaches 422 and whose widest gap runs from 197 to 232. Half is carried by free paths of over 6.7 nm, in modes that hold 3.5% of the heat capacity. Half is carried by phonons that are faster than 2.1 km/s, and half by those that live longer than 3.2 ps. These medians follow whichever modes still carry the heat, so more scattering can raise them.", "By frequency, in steps of 50 cm⁻¹ from zero, the shares of the heat are 40, 42, 11, 1, 0 and 2%, with 3% above 300. By branch, counted from the lowest at each wavevector, the first 6 carry 25, 21, 24, 8, 9 and 2%, and the other 6 together 12%.", "These are the 8 modes with the largest shares of the heat on this mesh of 3,969 wavevectors, each with its number of equivalent wavevectors, its frequency, speed and lifetime, and their joint share: branch 3 at q = (1/21, 0, 0), ×6, 20 cm⁻¹, 4.3 km/s, 33 ps, 4.2%; branch 2 at q = (1/21, 0, 0), ×6, 12 cm⁻¹, 2.6 km/s, 43 ps, 2.0%; branch 3 at q = (0, 0, 1/3), ×2, 20 cm⁻¹, 4.2 km/s, 39 ps, 1.9%; branch 1 at q = (0, 1/21, 1/3), ×6, 17 cm⁻¹, 2.6 km/s, 38 ps, 1.7%; branch 2 at q = (1/21, 0, 1/3), ×6, 17 cm⁻¹, 2.5 km/s, 35 ps, 1.5%; branch 1 at q = (1/21, 0, 0), ×6, 11 cm⁻¹, 2.5 km/s, 32 ps, 1.4%; branch 1 at q = (1/21, 0, 1/3), ×6, 15 cm⁻¹, 2.1 km/s, 44 ps, 1.3%; branch 3 at q = (0, 1/21, 1/3), ×6, 26 cm⁻¹, 3.9 km/s, 12 ps, 1.1%. The modes nearest Γ also stand for the longer waves that the mesh misses, so their shares, and those of the lowest frequencies, depend on the mesh.", "It would be 18% higher without four-phonon scattering, the same with one isotope of each element, and 3% lower by relaxation times, which treat every collision as resisting the flow. Tunnelling between modes gives 11% of it, or 0.18 W/(m K), which is left out of the shares of the heat above. Our own correction for the longest sound waves, which phono3py's mesh samples poorly, gives 6% of the conductivity. In grains of 100 nm, whose walls scatter every phonon, it is 1.44 W/(m K), or 86% as much. That includes 0.18 W/(m K) of tunnelling, which was calculated again with the walls' scattering added to the modes' widths. Of the heat in those grains, tunnelling aside, half is carried below 65 cm⁻¹ and nine tenths below 135, and the lowest three branches carry 64%. With tunnelling, the conductivity within such a grain is 1.63 W/(m K) along a, 1.63 along b and 1.07 along c. Tunnelling isn't calculated again for the mean values without four-phonon scattering and with one isotope of each element, but is held at 0.18 W/(m K).", "By the fitted force constants, the lowest optical mode at Γ is 69 cm⁻¹, moving the atoms mostly perpendicular to c, with 60% of its kinetic energy on I and 38% on Sr; and the lowest mode of the waves that double the cell, at q = (0, 0, 3/2), is 44 cm⁻¹, moving the atoms mostly perpendicular to c, with 94% of its kinetic energy on Sr. A mode can be low because its atoms are heavy, so these shares needn't show which atom is held most loosely.", "At 600 K its phonons are strongly damped. Heat then also shifts their frequencies, which is left out, and can change the value by a third or more.", "A separate calculation of its harmonic spectrum, by frozen waves, found no imaginary mode at its own wavevectors."]}, "run_times": {"this_property": ["Drawing of randomly displaced supercells: 1 s on 4 vCPUs (Intel Xeon).", "r²SCAN+rVV10 single point, 100 runs: from 8 s (16 atoms, 2×2×2 k-mesh) to 26 s (28 atoms, 2×2×2 k-mesh) on 4 vCPUs (AMD EPYC), summing to 25 min.", "r²SCAN+rVV10 single point, 12 runs (32 atoms): from 8 s (2×2×2 k-mesh) to 18 s (12 k-points) on 16 vCPUs (AMD EPYC), summing to 2.6 min.", "r²SCAN DFPT permittivity and Born charges with their ground state (4 atoms, 196 k-points, further k-points of its own for the field's response): 24 s on 4 vCPUs (AMD EPYC).", "phono3py and FourPhonon, phonon Boltzmann transport with three-phonon scattering and randomly sampled four-phonon processes, after a fit of force constants to given forces (4 atoms, 3,969 three-phonon q-points): 5.9 min on 16 vCPUs (AMD EPYC).", "Together these used 4.0 vCPU-hours."]}}